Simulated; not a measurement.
{"property": "migration barrier, by several methods", "host": "Ga2O3", "host_structure": "β-phase", "defect": "interstitial Mo", "charge": 2, "unpaired_electrons": 2, "definition": "The highest point of the lowest path that was found on which the guest can travel without end in at least one direction, counted from the defect's lowest form (a form is a relaxed local minimum), at a fixed charge and spin. As for diffusion in equilibrium, the path needn't pass through that form, though a guest that starts there has to get out of it first. The guest may take a host atom's site while that atom stays beside it (within 3.3 Å for the lowest form, unless the path has a lower one, and about 4.5 Å on the way, or 0.3 Å more in the larger cell). It leaves out the energy to form the defect, and any trapping at others. That path is r²SCAN's, for travel along [0 1 0]. A rough first look in r²SCAN tried the charges +6, +5, +4, +3 and +2. This one was taken as the lowest of those over part of the gap. It needn't be the stable one at a given Fermi level.", "in_every_method": "The structures are r²SCAN's, in fixed supercells on the host's r²SCAN lattice, and the other methods' values are at those. A method shares the doubts of those that it builds on. There is no zero-point, thermal or spin–orbit term, and the two functionals have no added dispersion term. The number of unpaired electrons is held. A charged cell has a uniform background, and no correction, which would nearly cancel in a barrier.", "check_against_measurements": "The only measured barriers of interstitials in oxides were of H, Li and He in TiO₂, SnO₂ and In₂O₃. The methods agreed far better with each other than with those. The search can miss a lower form or path, which no later method would mend, and a measured barrier can include trapping or be along a harder direction.", "methods": [{"method": "r²SCAN", "program": "dft", "how": "Plane-wave PAW DFT, on the host's r²SCAN lattice, with the supercell fixed and all atoms free. Forms were relaxed from many starts and joined by climbing-image elastic bands, in r²SCAN at 420 eV, in 90 sites with one mean-value k-point. The search then went on from its low forms and hops in 240 sites with one mean-value k-point. In all it took 186 relaxations and 168 bands in r²SCAN. r²SCAN's barrier is from single points on the deciding structures, at 520 eV with 2×2×2 k-points. Those runs were made earlier, and aren't among the times below.", "known_error": "It missed 5 measured barriers in oxides by 0.42 eV on average (at worst 1.16 too low).", "doubts": ["Some of these results are doubtful; see the notes after them."], "barrier_eV": 1.35, "notes_on_the_results": {"doubts": ["In r²SCAN a form with the displaced host atom further from the guest, or the host further rearranged, lies up to 0.3 eV below the lowest compact form. It isn't the zero here, so the barrier may be too low by that much, or the defect may break up before it travels."]}}, {"method": "HSE06", "program": "dft", "how": "r²SCAN's value, plus the change from r²SCAN to HSE06 in self-consistent single points, in 90 sites at 520 eV with one mean-value k-point.", "known_error": "It missed 5 measured barriers in oxides by 0.44 eV on average (at worst 1.17 too low).", "barrier_eV": 1.29}, {"method": "RPA+ on r²SCAN's orbitals", "program": "dft", "how": "r²SCAN's value, plus the change from r²SCAN to exact exchange with random-phase correlation and a local short-range correction, evaluated once on r²SCAN's orbitals. That is for the whole cell of 90 sites at 500 eV, without the cores' correlation, at the one k-point (½, ½, 0).", "known_error": "It missed 5 measured barriers in oxides by 0.47 eV on average (at worst 1.16 too low). Another k-point moved its change by up to 0.24 eV in a test with a small gap, and by 0.03 or less in four others.", "barrier_eV": 1.29, "each_run_with_its_scf": ["31.2 minutes on 32 vCPUs, with 30 GiB", "34.4 minutes on 32 vCPUs, with 30 GiB"]}, {"method": "RPA+ on HSE06's orbitals", "program": "dft", "how": "HSE06's value, plus the change from HSE06 to exact exchange with random-phase correlation and a local short-range correction, evaluated once on HSE06's orbitals. That is for the whole cell of 90 sites at 500 eV, without the cores' correlation, at the one k-point (½, ½, 0).", "known_error": "It missed 5 measured barriers in oxides by 0.47 eV on average (at worst 1.16 too low). Other k-points moved its change by up to 0.05 eV in five hops in Si and Ge.", "barrier_eV": 1.28, "each_run_with_its_scf": ["44.2 minutes on 60 vCPUs, with 44 GiB", "53.6 minutes on 60 vCPUs, with 44 GiB"]}, {"method": "CCSD(T) embedded in RPA+", "program": "dft", "how": "The value in RPA+ on HSE06's orbitals, plus the change when coupled cluster with singles, doubles and perturbative triples replaces it for a region around the defect, in the same cell and at the same k-point. It keeps about 8 to 11 virtual natural orbitals for each occupied one, with an MP2 correction for more. The rest of the crystal stays in RPA+.", "known_error": "It missed 5 measured barriers in oxides by 0.46 eV on average (at worst 1.13 too low). A larger region or more virtual orbitals moved it by up to 0.03 eV in five simple closed-shell hops.", "why_null": "It wasn't run, since a region of whole shells, with all the nearest neighbours of the atoms that change, would have over about 33 occupied orbitals, the limit that was set for these machines' memory.", "barrier_eV": null}], "structures": {"about": "r²SCAN's places in the smaller cell, in Å, of the atoms near the change, at the minimum and then at the saddle, where like atoms are paired by nearness. The saddle needn't lie beside the minimum, so the arrows needn't show a single hop, and an atom's periodic image may be nearer to the guest than the place that is shown.", "unit_cell_ang": [[12.255, 0.0, 0.0], [0.0, 3.039, 0.0], [-1.386, 0.0, 5.64]], "supercell_ang": [[0.0, -9.117, 0.0], [7.513, -4.558, -5.64], [10.869, 0.0, 5.64]], "atoms": ["Mo 0.00 0.00 0.00 → -2.06 -0.60 -2.21", "Ga -1.72 0.00 -1.71 → -0.13 0.00 -0.88", "O -1.04 0.00 -3.34 → -0.51 0.13 -3.14", "O 0.66 1.61 -0.96 → 0.60 1.62 -0.91", "O 0.66 -1.61 -0.96 → 0.70 -1.59 -0.78", "O -2.00 0.00 0.43 → -1.87 -0.12 0.01", "O -3.21 -1.36 -1.73 → -3.75 -1.62 -1.68", "O -3.20 1.36 -1.73 → -3.28 1.28 -1.78", "O -0.96 -3.00 -2.98 → -1.12 -2.52 -2.79", "O -0.06 -1.43 1.76 → -0.07 -1.52 1.84", "O -0.06 1.43 1.76 → -0.06 1.49 1.79", "O 2.17 0.00 0.78 → 2.25 0.01 0.82", "Ga 1.09 0.00 2.33 → 0.94 -0.02 2.17", "Ga -3.79 -1.52 -3.54 → -4.03 -1.54 -3.64", "Ga -3.96 0.00 -0.32 → -3.96 -0.02 -0.37", "O -2.50 -1.54 -4.88 → -2.49 -1.43 -4.75", "Ga -0.56 -1.55 -4.25 → -0.41 -1.48 -4.31", "Ga -0.48 -3.03 -1.20 → -0.45 -2.98 -1.13", "O 2.86 0.00 -1.74 → 2.77 0.04 -1.74", "Ga -3.79 1.52 -3.54 → -3.82 1.46 -3.57", "Ga 2.55 -1.57 -0.64 → 2.56 -1.53 -0.59", "Ga 2.55 1.58 -0.64 → 2.49 1.57 -0.58", "Ga -2.11 -1.52 1.69 → -1.99 -1.54 1.53", "Ga -2.11 1.52 1.70 → -1.97 1.54 1.53", "Ga -0.48 3.03 -1.20 → -0.49 3.07 -1.24", "Ga -0.56 1.55 -4.25 → -0.51 1.62 -4.25"]}, "run_times": ["r²SCAN single point, in the DFT code, 2 runs (91 atoms): 17 to 19 s each on 16 vCPUs (AMD EPYC).", "HSE06 single point, in the DFT code, 2 runs (91 atoms): 109 to 128 s each on 16 vCPUs (AMD EPYC).", "RPA+ single point on r²SCAN's orbitals, in the DFT code, 2 runs (91 atoms): 1,876 to 2,067 s each on 32 vCPUs (AMD EPYC).", "RPA+ single point on HSE06's orbitals, in the DFT code, 2 runs (91 atoms): 2,653 to 3,220 s each on 60 vCPUs (Intel Xeon)."]}